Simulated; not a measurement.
{"formula": "KCa12Si4O18(SO4)2F", "space_group": "R-3m", "property": "spin–orbit splittings at the band edges", "method": {"name": "r²SCAN with spin–orbit coupling", "program": "dft", "known_error": "In our tests on 11 semiconductors with no atom heavier than tellurium, r²SCAN's split-off energies were typically 5% under the measured ones (in Carrier and Wei, arXiv:cond-mat/0403409), while its gaps are usually too narrow, and its spin splittings have had only one test against measurement (Sakano et al., arXiv:1205.3005)."}, "notes": ["The bands, and so the gap, were made self-consistent with spin–orbit coupling, with no atom moved.", "The crystal has an inversion, which with time reversal keeps every level twofold, so no band's spins are split.", "Coordinates of k are in the reciprocal axes of the conventional cell.", "The remaining notes are on the crystal's structure and ground state.", "The gap in r²SCAN is typically 20 to 30% too narrow, by our tests."], "values": {"r²SCAN_gap_without_the_coupling_eV": 4.97, "r²SCAN_gap_with_the_coupling_eV": 4.97, "valence_top_at": "zone-boundary point k = (0.5, 0, 0.5)", "conduction_bottom_at": "Γ", "valence_spin_splitting_meV": 0, "valence_spin_splitting_coefficient_α_eV_Å": 0, "conduction_spin_splitting_meV": 0, "conduction_spin_splitting_coefficient_α_eV_Å": 0}, "structure": {"cell": {"a": 7.178, "c": 40.998}, "sites": [["K", "3a", 0, 0, 0], ["Ca", "18h", 0.1544, 0.8456, 0.5337], ["Ca", "18h", 0.1575, 0.8425, 0.3982], ["Si", "6c", 0, 0, 0.0828], ["Si", "6c", 0, 0, 0.2041], ["S", "6c", 0, 0, 0.3233], ["O", "6c", 0, 0, 0.1232], ["O", "6c", 0, 0, 0.2446], ["O", "6c", 0, 0, 0.3597], ["O", "6c", 0, 0, 0.4318], ["O", "18h", 0.1119, 0.8881, 0.6891], ["O", "18h", 0.1256, 0.8744, 0.1921], ["O", "18h", 0.1263, 0.8737, 0.0727], ["F", "3b", 0, 0, 0.5]], "relaxed_in": "r²SCAN", "starting_structure": "a measured one from the Crystallography Open Database"}, "ground_state": {"method": "r²SCAN", "program": "dft", "energy_above_hull_meV_per_atom": 0, "magnetic_order": "none"}, "notes_on_the_results": {"notes": ["Without the coupling, neither edge is a threefold level that lies clear of the other bands, so no split-off energy is given."]}, "run_times": {"this_property": ["r²SCAN+SOC single point with band energies (46 atoms, 25 k-points, with a search for the band edges over many further k-points): 51 s on 16 vCPUs (AMD EPYC)."]}}